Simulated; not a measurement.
{"formula": "Ba3Pt2O9", "space_group": "R-3c", "property": "phonon spectrum", "method": {"name": "harmonic phonons by finite displacements in r²SCAN", "program": "The DFT code for the forces and phonopy 4.13 for the interpolation, with our own scripts for the force constants and sums", "known_error": "In our tests on crystals that r²SCAN makes magnetic metals, the highest optical frequency at Γ, without any longitudinal shift, was typically 4% from the measured one and at worst 19% (12 crystals), but it gave a stable ferromagnet (hcp Co) a large imaginary mode in two programs."}, "notes": ["The force constants are from frozen waves at 4 distinct wavevectors, on a superlattice that is at least 14 Å across.", "The electrons are smeared by 0.15 eV, which weakens any anomaly that comes from the Fermi surface.", "The sums over the modes are given whether or not the crystal survives to each temperature, and leave out anharmonicity, thermal expansion, the electrons' part and the spins' part.", "The k-points can move a metal's low modes far: in our tests a denser mesh raised one by half in one metal, and made a large imaginary one real in another.", "The spectrum is that of this magnetic state, and weak moments that the real metal lacks could hide an instability.", "An instability that the Fermi surface causes between the calculated wavevectors could be missed, as could a weak one to a uniform strain.", "The Debye temperature is that of a Debye spectrum with the same mean frequency, and can lie far from the usual one, which rests on the sound waves.", "The dispersion's lines are in the reciprocal axes of the conventional cell, and run from Γ up to the wave that doubles the primitive cell. A point with * is interpolated, which is least sure for the lowest branches, and can make a real mode imaginary.", "Wavevectors q are in the reciprocal axes of the conventional cell.", "The values leave out spin–orbit coupling.", "The remaining notes are on the crystal's structure and ground state.", "Without a U, r²SCAN can turn an insulating oxide or halide with moments into a metal.", "The magnetic orders were compared without spin–orbit coupling, which is strong on Pt, and can change which is lowest.", "r²SCAN can give a metal moments that are too large, or that the real one lacks, and can choose the wrong order."], "caution": "Some of these results are doubtful; see the notes after them.", "structure": {"cell": {"a": 10.061, "c": 13.856}, "sites": [["Ba", "18e", 0.3379, 0, 0.25], ["Pt", "12c", 0, 0, 0.1506], ["O", "18e", 0.8494, 0, 0.25], ["O", "36f", 0.0019, 0.1648, 0.4173]], "relaxed_in": "r²SCAN", "starting_structure": "a calculated one from the Alexandria database"}, "values": {"has_imaginary_modes": false, "highest_frequency_cm-1": 671, "optical_frequencies_at_gamma_cm-1": [65, 65, 65, 71, 76, 76, 83, 83, 87, 90, 92, 94, 94, 102, 102, 107, 108, 110, 110, 113, 113, 117, 117, 117, 125, 125, 164, 187, 207, 207, 207, 212, 212, 226, 239, 244, 244, 257, 257, 258, 258, 277, 277, 277, 277, 282, 290, 290, 300, 316, 322, 325, 326, 374, 374, 376, 376, 442, 442, 445, 445, 462, 466, 514, 514, 516, 516, 543, 551, 581, 587, 587, 602, 607, 621, 621, 627, 627, 636, 636, 664], "frequencies_at_zone_boundary_cm-1": {"q = (0, 1/2, 1)": [44, 58, 61, 63, 63, 65, 69, 72, 79, 79, 79, 83, 84, 86, 91, 92, 95, 98, 98, 104, 109, 113, 114, 116, 116, 118, 119, 123, 153, 154, 191, 200, 208, 209, 214, 214, 222, 224, 243, 252, 255, 256, 258, 264, 265, 273, 274, 277, 291, 292, 292, 302, 317, 327, 328, 328, 368, 374, 376, 378, 433, 440, 443, 446, 465, 470, 510, 515, 516, 520, 538, 545, 582, 587, 596, 596, 596, 616, 617, 626, 628, 643, 647, 671], "q = (1/2, 0, 1/2)": [47, 47, 50, 50, 66, 66, 76, 76, 80, 80, 83, 83, 87, 87, 91, 91, 94, 94, 103, 103, 112, 112, 116, 116, 117, 117, 123, 123, 148, 148, 198, 198, 209, 209, 213, 213, 226, 226, 249, 249, 253, 253, 264, 264, 265, 265, 282, 282, 289, 289, 295, 295, 321, 321, 327, 327, 372, 372, 377, 377, 440, 440, 445, 445, 467, 467, 512, 512, 517, 517, 546, 546, 583, 583, 598, 598, 611, 611, 615, 615, 631, 631, 662, 662], "q = (0, 0, 3/2)": [61, 61, 67, 67, 67, 67, 74, 74, 74, 74, 77, 77, 84, 84, 84, 84, 86, 86, 110, 110, 110, 110, 114, 114, 118, 118, 118, 118, 160, 160, 202, 202, 210, 210, 210, 210, 211, 211, 253, 253, 253, 253, 261, 261, 261, 261, 286, 286, 286, 286, 301, 301, 322, 322, 330, 330, 373, 373, 373, 373, 440, 440, 440, 440, 470, 470, 516, 516, 516, 516, 537, 537, 591, 591, 593, 593, 593, 593, 630, 630, 649, 649, 649, 649]}, "dispersion_cm-1": {"(ζ, 0, 0)": {"ζ = 0": [0, 0, 0, 65, 65, 65, 71, 76, 76, 83, 83, 87, 90, 93, 94, 94, 102, 102, 107, 108, 110, 110, 113, 113, 117, 117, 117, 125, 125, 164, 187, 207, 207, 207, 212, 212, 226, 239, 244, 244, 257, 257, 258, 258, 277, 277, 277, 277, 282, 290, 290, 300, 316, 322, 325, 326, 374, 374, 376, 376, 442, 442, 445, 445, 462, 466, 514, 514, 516, 516, 543, 551, 581, 587, 587, 602, 607, 621, 621, 627, 627, 636, 636, 664], "ζ = 3/4*": [42, 50, 54, 65, 66, 69, 73, 74, 76, 81, 82, 83, 85, 85, 87, 90, 93, 96, 100, 108, 110, 111, 114, 114, 117, 119, 122, 122, 152, 154, 191, 201, 207, 208, 214, 216, 220, 223, 245, 251, 254, 256, 259, 262, 264, 268, 279, 284, 287, 291, 294, 302, 317, 326, 328, 328, 370, 373, 377, 378, 435, 437, 445, 446, 465, 470, 511, 513, 518, 520, 538, 545, 582, 586, 593, 597, 600, 606, 620, 625, 641, 642, 645, 667], "ζ = 3/2": [44, 58, 61, 63, 63, 65, 69, 72, 79, 79, 79, 83, 84, 86, 91, 92, 95, 98, 98, 104, 109, 113, 114, 116, 116, 118, 119, 123, 153, 154, 191, 200, 208, 209, 214, 214, 222, 224, 243, 252, 255, 256, 258, 264, 265, 273, 274, 277, 291, 292, 292, 302, 317, 327, 328, 328, 368, 374, 376, 378, 433, 440, 443, 446, 465, 470, 510, 515, 516, 520, 538, 545, 582, 587, 596, 596, 596, 616, 617, 626, 628, 643, 647, 671]}, "(ζ, ζ, 0)": {"ζ = 0": [0, 0, 0, 65, 65, 65, 71, 76, 76, 83, 83, 87, 90, 93, 94, 94, 102, 102, 107, 108, 110, 110, 113, 113, 117, 117, 117, 125, 125, 164, 187, 207, 207, 207, 212, 212, 226, 239, 244, 244, 257, 257, 258, 258, 277, 277, 277, 277, 282, 290, 290, 300, 316, 322, 325, 326, 374, 374, 376, 376, 442, 442, 445, 445, 462, 466, 514, 514, 516, 516, 543, 551, 581, 587, 587, 602, 607, 621, 621, 627, 627, 636, 636, 664], "ζ = 1/3*": [36, 50, 60, 64, 65, 65, 70, 75, 77, 81, 83, 84, 84, 88, 89, 92, 97, 97, 99, 100, 110, 113, 115, 117, 117, 119, 119, 122, 145, 158, 189, 202, 208, 209, 213, 217, 219, 228, 244, 253, 255, 257, 258, 262, 264, 271, 275, 281, 289, 293, 295, 298, 316, 326, 327, 328, 370, 374, 376, 377, 435, 440, 444, 446, 465, 469, 510, 515, 515, 517, 543, 546, 581, 587, 594, 602, 603, 613, 613, 626, 626, 643, 645, 671], "ζ = 1/2": [44, 58, 61, 63, 63, 65, 69, 72, 79, 79, 79, 83, 84, 86, 91, 92, 95, 98, 98, 104, 109, 113, 114, 116, 116, 118, 119, 123, 153, 154, 191, 200, 208, 209, 214, 214, 222, 224, 243, 252, 255, 256, 258, 264, 265, 273, 274, 277, 291, 292, 292, 302, 317, 327, 328, 328, 368, 374, 376, 378, 433, 440, 443, 446, 465, 470, 510, 515, 516, 520, 538, 545, 582, 587, 596, 596, 596, 616, 617, 626, 628, 643, 647, 671]}, "(0, 0, ζ)": {"ζ = 0": [0, 0, 0, 65, 65, 65, 71, 76, 76, 83, 83, 87, 90, 93, 94, 94, 102, 102, 107, 108, 110, 110, 113, 113, 117, 117, 117, 125, 125, 164, 187, 207, 207, 207, 212, 212, 226, 239, 244, 244, 257, 257, 258, 258, 277, 277, 277, 277, 282, 290, 290, 300, 316, 322, 325, 326, 374, 374, 376, 376, 442, 442, 445, 445, 462, 466, 514, 514, 516, 516, 543, 551, 581, 587, 587, 602, 607, 621, 621, 627, 627, 636, 636, 664], "ζ = 3/4*": [32, 32, 48, 63, 68, 68, 74, 75, 75, 79, 81, 81, 89, 91, 91, 91, 96, 96, 106, 109, 109, 112, 112, 114, 116, 116, 124, 124, 138, 159, 193, 204, 204, 205, 219, 219, 223, 224, 247, 247, 252, 252, 263, 263, 267, 267, 285, 285, 286, 286, 288, 304, 318, 325, 326, 328, 371, 371, 379, 379, 437, 437, 446, 446, 465, 468, 511, 511, 522, 522, 536, 547, 584, 586, 586, 598, 608, 608, 616, 628, 628, 651, 655, 655], "ζ = 3/2": [61, 61, 67, 67, 67, 67, 74, 74, 74, 74, 77, 77, 84, 84, 84, 84, 86, 86, 110, 110, 110, 110, 114, 114, 118, 118, 118, 118, 160, 160, 202, 202, 210, 210, 210, 210, 211, 211, 253, 253, 253, 253, 261, 261, 261, 261, 286, 286, 286, 286, 301, 301, 322, 322, 330, 330, 373, 373, 373, 373, 440, 440, 440, 440, 470, 470, 516, 516, 516, 516, 537, 537, 591, 591, 593, 593, 593, 593, 630, 630, 649, 649, 649, 649]}}, "density_of_states": {"bin_width_cm-1": 40, "percent_of_modes": [1, 11, 19, 4, 1, 8, 11, 7, 4, 5, 2, 5, 4, 3, 5, 7, 3]}, "mean_frequency_cm-1": 289, "mean_frequency_by_element_cm-1": {"Ba": 90, "Pt": 187, "O": 379}, "debye_temperature_of_the_mean_frequency_K": 555, "widest_gap_cm-1": 54, "branch_groups": [{"branches": 30, "range_cm-1": [0, 164], "kinetic_energy_percent": {"Ba": 60, "Pt": 24, "O": 16}}, {"branches": 22, "range_cm-1": [187, 304], "kinetic_energy_percent": {"O": 87, "Pt": 12}}, {"branches": 4, "range_cm-1": [316, 330], "kinetic_energy_percent": {"O": 87, "Pt": 13}}, {"branches": 4, "range_cm-1": [368, 379], "kinetic_energy_percent": {"O": 94}}, {"branches": 4, "range_cm-1": [433, 447], "kinetic_energy_percent": {"O": 99}}, {"branches": 2, "range_cm-1": [462, 471], "kinetic_energy_percent": {"O": 91}}, {"branches": 4, "range_cm-1": [509, 522], "kinetic_energy_percent": {"O": 96}}, {"branches": 2, "range_cm-1": [535, 551], "kinetic_energy_percent": {"O": 95}}, {"branches": 12, "range_cm-1": [580, 671], "kinetic_energy_percent": {"O": 93}}], "zero_point_energy_meV_per_atom": 53.8, "vibrational_free_energy_meV_per_atom": {"50 K": 53, "100 K": 50, "200 K": 36, "298 K": 14, "600 K": -94, "1000 K": -293}, "vibrational_entropy_J_per_K_mol_atoms": {"50 K": 3.0, "100 K": 8.5, "200 K": 18.2, "298 K": 25.8, "600 K": 41.4, "1000 K": 53.7}, "isochoric_heat_capacity_J_per_K_mol_atoms": {"50 K": 5.5, "100 K": 10.8, "200 K": 17.3, "298 K": 20.5, "600 K": 23.6, "1000 K": 24.4}, "isochoric_specific_heat_at_298_K_J_per_g_K": 0.303, "mean_on_site_force_constant_N_per_m": {"Ba": 71, "Pt": 684, "O": 161}, "rms_displacement_along_one_axis_at_298_K_Å": {"Ba": 0.094, "Pt": 0.072, "O": 0.101}, "rms_displacement_along_one_axis_at_0_K_Å": {"Ba": 0.039, "Pt": 0.028, "O": 0.061}, "rms_displacement_by_axis_at_298_K_Å": {"Ba": {"c": 0.102, "perpendicular to c": 0.09}, "Pt": {"c": 0.077, "perpendicular to c": 0.069}, "O": {"c": 0.104, "perpendicular to c": 0.099}}}, "ground_state": {"method": "r²SCAN", "program": "dft", "energy_above_hull_meV_per_atom": 68, "magnetic_order": "ferromagnetic"}, "notes_on_the_results": {"notes": ["The zone's boundary is listed only where a wave doubles the cell. The softest mode there has 69% of its kinetic energy on Pt and 23% on O, and moves the atoms mostly along c.", "It's calculated as a metal, without LO–TO splitting, so if the real crystal has a gap, the top of each band of modes may be too low.", "The forces are those of its calculated ferromagnetic order at 0 K.", "The remaining notes are on the crystal's structure and ground state.", "Spin–orbit coupling takes the ground state's density of states at the Fermi level from 0.29 to 0.46 per eV per atom.", "By the formula's charges, its Pt has four 5d electrons, and in an octahedron spin–orbit coupling usually leaves such an ion with no moment (J = 0). So the real crystal may well have no moments on Pt, and no order of them. In our tests K₂OsBr₆ and Ba₂YIrO₆ kept their moments even with the coupling, though both are really non-magnetic (Warzanowski et al., doi:10.1103/PhysRevB.108.125120, 2023; and Hammerath et al., arXiv:1707.06027, 2017)."]}, "run_times": {"this_property": ["r²SCAN single point, 69 runs (spin-polarised): from 24 s (28 atoms, 128 k-points) to 3.2 min (56 atoms, 64 k-points) on 16 vCPUs, summing to 2.3 h.", "phonopy, phonon spectrum and thermal properties from given force constants (28 atoms): 2 s on 4 vCPUs (Intel Xeon).", "phonopy, phonon density of states from given force constants (28 atoms): 1 s on 4 vCPUs (Intel Xeon).", "phonopy, phonon dispersion from given force constants (28 atoms): 1 s on 4 vCPUs (Intel Xeon).", "Together these used 36 vCPU-hours."]}}